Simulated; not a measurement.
{"formula": "In2BP3O12", "space_group": "P6_3/m", "property": "elastic stiffness", "method": {"name": "r²SCAN, from the stresses under strains of about 1% with the atoms relaxed, at 0 K", "program": "dft", "known_error": "In our tests of r²SCAN on semiconductors and insulators without moments, the bulk modulus was typically 6% from the measured one (167 crystals), and the shear modulus 4%, mostly too high (57)."}, "notes": ["The constants are the independent ones, in Voigt's notation, with x along a and y in the plane of a and b.", "The first three moduli are a polycrystal's, as Hill's means of Reuss's and Voigt's bounds, and they give the sound speeds and the Debye temperature. The hydrostatic bulk modulus is a single crystal's, in the limit of zero pressure. The minimum conductivity is Cahill's estimate of what vibrations alone would carry in the same solid fully disordered, at high temperature, and isn't the crystal's.", "An elastically stable crystal can still have unstable vibrations.", "The remaining notes are on the crystal's structure and ground state.", "The gap in r²SCAN is typically 20 to 30% too narrow, by our tests."], "values": {"bulk_modulus_GPa": 66.8, "shear_modulus_GPa": 38.2, "young_modulus_GPa": 96.2, "poisson_ratio": 0.26, "elastically_stable": true, "elastic_constants_GPa": {"C11": 130, "C12": 14.9, "C13": 46.7, "C33": 128, "C44": 25.9}, "density_g_per_cm3": 3.84, "hydrostatic_bulk_modulus_GPa": 66.4, "bulk_modulus_bounds_GPa": [66.4, 67.3], "shear_modulus_bounds_GPa": [35.7, 40.6], "universal_anisotropy_index": 0.7, "bulk_over_shear_modulus": 1.75, "young_moduli_along_x_y_z_GPa": [113, 113, 98.1], "linear_compressibilities_along_x_y_z_per_TPa": [5.71, 5.71, 3.64], "longitudinal_sound_speed_km_per_s": 5.54, "transverse_sound_speed_km_per_s": 3.15, "mean_sound_speed_km_per_s": 3.51, "debye_temperature_K": 448, "minimum_lattice_thermal_conductivity_W_per_m_K": 1.2}, "measured": ["Measured on In2B(PO4)3 (hexagonal): density 3.901 g/cm³ (calculated from X-ray cell)."], "structure": {"cell": {"a": 8.205, "c": 7.8}, "sites": [["In", "4f", "1/3", "2/3", 0.0447], ["B", "2a", 0, 0, 0.25], ["P", "6h", 0.3501, 0.0417, 0.25], ["O", "6h", 0.0612, 0.1878, 0.25], ["O", "6h", 0.1244, 0.5131, 0.25], ["O", "12i", 0.1542, 0.735, 0.5866]], "relaxed_in": "r²SCAN", "starting_structure": "a measured one from the Crystallography Open Database"}, "ground_state": {"method": "r²SCAN", "program": "dft", "energy_above_hull_meV_per_atom": 11, "magnetic_order": "none"}, "run_times": {"this_property": ["r²SCAN relaxation in a fixed cell for the elastic constants, 5 runs (36 atoms, 4×4×4 k-mesh): from 12 s (2 steps) to 53 s (6 steps) on 16 vCPUs (AMD EPYC), summing to 2.6 min."]}}